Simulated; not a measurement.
{"formula": "CsAgTiTe3", "space_group": "P2_1/m", "property": "electric field gradients and quadrupole couplings", "method": {"name": "r²SCAN+rVV10", "program": "dft", "known_error": "In our tests on 74 crystals, 83 quadrupole couplings of various elements lay typically 10% from the measured ones, and within 25% four times in five, though small ones can be far off."}, "notes": ["The gradients are for atoms at rest. Vzz is the tensor's principal value of largest size. A coupling is the size of eQVzz/h, for the isotope's tabulated quadrupole moment Q (Stone, IAEA, INDC(NDS)-0833, 2021). A site's number counts its element's sites in the structure's order.", "Spin–orbit coupling is left out, which can move the gradients at and beside Te. In our tests it moved some heavy elements' by next to nothing, and Bi's in Bi₂Se₃ by over half.", "The remaining notes are on the crystal's structure and ground state.", "The ground state's two gaps alone don't show whether spin–orbit coupling has inverted the bands.", "r²SCAN+rVV10 puts Cu's and Ag's filled d levels too high, so such a compound's gap is typically 0.6 to 1.1 eV too narrow, and can close."], "caution": "Some of these results are doubtful; see the notes after them.", "structure": {"cell": {"a": 9.39, "b": 4.121, "c": 11.042, "beta": 116.4}, "sites": [["Cs", "2e", 0.0215, 0.25, 0.2762], ["Ag", "2e", 0.5345, 0.25, 0.6027], ["Ti", "2e", 0.466, 0.25, 0.1637], ["Te", "2e", 0.3514, 0.25, 0.8779], ["Te", "2e", 0.6862, 0.25, 0.4259], ["Te", "2e", 0.7543, 0.25, 0.8706]], "relaxed_in": "r²SCAN+rVV10", "starting_structure": "a calculated one, made by putting other elements into a structure from the Materials Project or the Crystallography Open Database and relaxing it with the learned potential PET-OMat"}, "values": {"sites": {"Cs": {"Vzz_1e21_V_per_m2": -5.6, "asymmetry": 0.91, "isotope": "133Cs", "quadrupole_coupling_size_MHz": 0.465, "highest_NQR_line_MHz": 0.091}, "Ag": {"Vzz_1e21_V_per_m2": 0.63, "asymmetry": 0.16}, "Ti": {"Vzz_1e21_V_per_m2": -2.67, "asymmetry": 0.03, "Vzz_axis": "towards a neighbouring Te", "isotope": "49Ti", "quadrupole_coupling_size_MHz": 16.0, "highest_NQR_line_MHz": 3.42}, "Te1": {"Vzz_1e21_V_per_m2": -9.85, "asymmetry": 0.34}, "Te2": {"Vzz_1e21_V_per_m2": 17.4, "asymmetry": 0.7}, "Te3": {"Vzz_1e21_V_per_m2": 12.4, "asymmetry": 0.79}}}, "ground_state": {"method": "r²SCAN+rVV10", "program": "dft", "energy_above_hull_meV_per_atom": 36, "magnetic_order": "none"}, "notes_on_the_results": {"notes": ["Where the asymmetry is near 1, Vzz's sign and axis say little."]}, "run_times": {"this_property": ["r²SCAN+rVV10 single point with electric field gradients (12 atoms, 120 k-points): 17 s on 16 vCPUs (Intel Xeon)."]}}